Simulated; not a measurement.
{"formula": "ZrTiS4", "space_group": "P2/m", "property": "relaxed structure and formation energy", "method": {"name": "r²SCAN+rVV10", "program": "dft", "known_error": "On layered crystals in our tests, it missed measured formation enthalpies by 0.08 eV per atom and volumes by 1.9% on average. Its competing phases and elements may have used any of our builds. Put on one zero, their energies agreed within 0.13 meV per atom in nine of ten, but about one magnetic run in fifty ended in another state."}, "notes": ["A learned potential took the relaxation's first steps, and DFT finished it. No distortion of lower symmetry was looked for, except any that an order of spins or orbitals brings, so the crystal may be unstable against one.", "The hull is built from a list of measured and predicted phases of these elements, in the same method. Most of those were relaxed by a learned potential and then loosely by DFT, which in a few left the potential's cell as it was.", "In our tests the cohesive energies of 22 transition metals missed by 0.4 eV per atom on average, and a compound carries its elements' errors in proportion.", "A label such as S1 counts that element's sites, in the structure's order.", "The formation energy is relative to ω-Zr (lower in r²SCAN+rVV10 than its usual form), ω-Ti (lower in r²SCAN+rVV10 than its usual form) and orthorhombic S₈."], "caution": "Some of these results are doubtful; see the notes after them.", "values": {"formation_energy_eV_per_atom": -1.632, "energy_above_hull_meV_per_atom": 23, "cohesive_energy_eV_per_atom": 5.5, "band_gap_eV": 0.51, "gap_is_direct": false, "least_direct_gap_eV": 0.73, "density_g_per_cm3": 3.51, "volume_Å3_per_atom": 21.06, "magnetic_order": "none", "dimensions_of_bonding": 2, "is_polar": false, "nearest_neighbours_Å": {"Ti–S": 2.44, "Zr–S": 2.54}, "neighbours": {"Zr": "6 S (4 at 2.54 and 2 at 2.55 Å) [ZrS₆ octahedron]", "Ti": "6 S (2 at 2.44 and 4 at 2.45 Å) [TiS₆ octahedron]", "S1": "2 Ti at 2.45 Å and 1 Zr at 2.55 Å", "S2": "1 Ti at 2.44 Å and 2 Zr at 2.54 Å"}, "shortest_distances_of_other_pairs_Å": {"Zr–Zr": 3.55, "Ti–Ti": 3.55, "Zr–Ti": 3.55}, "lowest_mixture_of_other_formulas": [{"formula": "TiS2", "space_group": "P-3m1", "share_of_atoms": 0.5, "formation_energy_eV_per_atom": -1.515, "structure_is_from": "the Materials Project"}, {"formula": "ZrS2", "space_group": "P-3m1", "share_of_atoms": 0.5, "formation_energy_eV_per_atom": -1.796, "structure_is_from": "the Materials Project"}], "energy_above_that_mixture_meV_per_atom": 23}, "structure": {"cell": {"a": 6.149, "b": 3.549, "c": 5.79, "beta": 90.11}, "sites": [["Zr", "1a", 0, 0, 0], ["Ti", "1e", 0.5, 0.5, 0], ["S", "2m", 0.3467, 0, 0.2418], ["S", "2n", 0.1799, 0.5, 0.7504]], "relaxed_in": "r²SCAN+rVV10", "before_relaxation": {"source": "a calculated one from the Alexandria database", "space_group": "P2/m", "cell": {"a": 6.168, "b": 3.561, "c": 6.412, "beta": 90.12}, "sites": [["Zr", "1a", 0, 0, 0], ["Ti", "1e", 0.5, 0.5, 0], ["S", "2m", 0.3474, 0, 0.2202], ["S", "2n", 0.1804, 0.5, 0.7723]]}}, "notes_on_the_results": {"notes": ["With a gap as narrow as this crystal's, r²SCAN+rVV10 can put the wrong valley lowest, as it does in Ge.", "Through its 6 S, Zr shares edges with 2 Zr and 4 Ti. Through its 6 S, Ti shares edges with 4 Zr and 2 Ti.", "The strongest bonds, judged by their lengths, form layers, and the shortest contact between those is S–S at 3.53 Å.", "Another structure of this formula, one from the Materials Project in space group P-3m1, lies 9 meV per atom above the crystal.", "No moments survive from a start with parallel spins.", "The band gap is indirect, from a point near k = (0.13, 0.03, 0) to the zone-boundary point k = (0.5, 0.5, −0.5). The least direct gap lies at Γ. Here k is in the reciprocal axes of the conventional cell.", "At its size, the gap in r²SCAN+rVV10 is typically 20 to 40% too narrow, by our tests, and can be under half the real one."]}, "run_times": {"relaxation_and_ground_state": ["The learned potential PET-MAD, first guess at the structure, which DFT may not use (6 atoms): 11 s on 4 vCPUs (AMD EPYC).", "r²SCAN+rVV10 single point, 2 runs (6 atoms): 8 s (72 k-points, spin-polarised) and 13 s (384 k-points) on 4 vCPUs (AMD EPYC).", "r²SCAN+rVV10 relaxation, 2 runs (6 atoms): 7 s (288 k-points, 4 steps) and 8 s (128 k-points, 7 steps) on 16 vCPUs (AMD EPYC).", "r²SCAN+rVV10 single point with band energies (6 atoms, 168 k-points, bands at 291 k-points): 7 s on 16 vCPUs (AMD EPYC).", "r²SCAN+rVV10 single point with band energies, 2 runs (6 atoms, 168 k-points): 7 s (bands at 10 k-points) and 13 s (bands at 66 k-points) on 4 vCPUs (AMD EPYC).", "Together these used 9.3 vCPU-minutes."]}}